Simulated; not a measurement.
{"formula": "LaScSi", "space_group": "I4/mmm", "property": "surface energy and work function", "of": {"face": "(1 0 3)", "termination": "half a plane of Sc, with Si at 0.50 Å beneath it as cut"}, "method": {"name": "r²SCAN on a slab", "program": "dft", "known_error": "In our r²SCAN tests on four faces of Fe and Ni, work functions were 0.25 to 1.0 eV too low, and Fe's mean surface energy matched measurement; other magnets' are untested."}, "notes": ["The slab was started in the crystal's magnetic order, and no other was tried at the face.", "The surface stress is rough: in our test on one face of a metal, it went from 0.8 to 1.9 N/m with the mesh and the thickness.", "The cut leaves half of one plane on each side, and a face that ends in a whole plane can have very different values.", "The slab is bare and stoichiometric. A learned potential (PET-OMat) chose its cut and starting positions, from which r²SCAN relaxed it. A reconstruction may have been missed, and no other thickness was tried.", "The remaining notes are on the crystal's structure and ground state.", "r²SCAN can give a metal moments that are too large, or that the real one lacks, and can choose the wrong order."], "values": {"surface_energy_J_per_m2": 1.23, "work_function_eV": 3.55, "tensile_surface_stress_averaged_over_directions_N_per_m": 0.8, "outer_atoms_move_out_from_slab_middle_A": {"Sc": -0.12}}, "structure": {"cell": {"a": 4.352, "c": 16.28}, "sites": [["La", "4e", 0, 0, 0.177], ["Sc", "4c", 0, 0.5, 0], ["Si", "4e", 0, 0, 0.3826]], "relaxed_in": "r²SCAN", "starting_structure": "a calculated one from the Materials Project", "slab": {"atoms": 48, "thickness_A": 13.6, "surface_cell": {"a": 4.35, "b": 20.87, "gamma": 90.0}}}, "ground_state": {"method": "r²SCAN", "program": "dft", "energy_above_hull_meV_per_atom": 0, "magnetic_order": "ferromagnetic"}, "notes_on_the_results": {"notes": ["The cut breaks 13.2 La–Si (3.23 to 3.35 Å), 8.8 La–Sc (3.61 Å), 4.4 La–La (3.89 Å), 4.4 Sc–Sc (3.08 Å) and 4.4 Sc–Si (2.90 Å) bonds per nm², for the two new faces together.", "Another cut of this face gives 1.25 J/m², as the mean of its two sides."]}, "run_times": {"this_property": ["The learned potential PET-OMat, first guess at the structure, which DFT may not use (6 atoms): 8 s on 4 vCPUs (Intel Xeon).", "The learned potential PET-OMat, screening and relaxations of candidate slabs, 3 runs (at most 96 atoms): from 24 s (1 face) to 79 s (12 faces) on 16 vCPUs, summing to 2.3 min.", "r²SCAN relaxation in a fixed cell, 6 runs (spin-polarised, cell with vacuum): from 18 s (12 atoms, 81 k-points, 4 steps) to 6.4 min (24 atoms, 36 k-points, 5 steps) on 16 vCPUs (AMD EPYC), summing to 22 min.", "r²SCAN single point, 11 runs (spin-polarised): from 22 s (12 atoms, 169 k-points, cell with vacuum) to 7.3 min (24 atoms, 78 k-points, cell with vacuum) on 16 vCPUs (AMD EPYC), summing to 30 min.", "Together these used 15 vCPU-hours.", "These runs were for 6 cuts of its faces together."]}}